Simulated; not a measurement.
{"title": "On fluorinated monoclinic ZrO₂(-111), with 18.0 F per nm², one Zr atom takes 4 NH₂ in exchange for the surface's halide", "sort": "ligand exchange", "process": "A model of a step in thermal atomic layer etching. Materials and reagents are varied systematically, so this pair needn't be a known or workable etch.", "surface": "fluorinated monoclinic ZrO₂(-111), with 18.0 F per nm². The reacting atom is one of the top Zr atoms, chosen for its bonds to F. As prepared it has 5 F and 3 O as neighbours, of which 1 F is terminal. But the starting surface here is a rebuilt form that a search found, 0.85 eV below the prepared one in r²SCAN+rVV10, in which the Zr atom has already come out onto the surface, 6.4 Å from its site, and has 6 F as neighbours. An O and an F have also traded sites 8 Å from that atom, which gives 0.2 eV of that gain.", "notation": "Each energy is that of its equation's right side less the left, so it's negative where energy is released. What isn't in square brackets is a gas.", "series": [{"series": "On fluorides and fluorinated surfaces, a metal atom takes 4 NH₂ in exchange for the surface's halide", "what_changes": "the surface", "here": "fluorinated monoclinic ZrO₂(-111), with 18.0 F per nm²"}, {"series": "On fluorinated monoclinic ZrO₂(-111), with 18.0 F per nm², one Zr atom takes 4 of an anionic ligand in exchange for the surface's halide", "what_changes": "the ligand", "here": "NH₂"}, {"series": "On fluorinated monoclinic ZrO₂(-111), with 18.0 F per nm², one Zr atom takes one NH₂ after another", "what_changes": "their number", "here": 4}, {"series": "On fluorides and fluorinated surfaces, a metal atom takes as many NH₂ as its valence", "what_changes": "the surface", "here": "fluorinated monoclinic ZrO₂(-111), with 18.0 F per nm²"}], "method": {"slab": "The slab was cut from the bulk crystal, with 3 trilayers, of which the lowest is held. Some of the top layer's O were each exchanged for two F, at places that were sought with the learned potential PET-MAD and ranked in r²SCAN+rVV10. That layer is an oxyfluoride, with about a quarter of the F below the surface. Its back has the same ending, which is held too. For this record DFT relaxed all but the 48 held atoms of the slab's 132 (Zr₃₆O₄₈F₄₈), in a periodic cell of 11.97 by 12.18 Å at 114° (1.33 nm²) that is 30 Å high.", "dft": "Plane-wave PAW DFT in our DFT code, with a cutoff of 570 eV (around which the plane waves fade out), the Γ point alone, Gaussian smearing of 0.02 eV and a dipole correction. Each gas is one molecule in a box, at the same cutoff. Structures were converged on r²SCAN+rVV10's own forces, to 0.03 eV/Å unless a doubt says otherwise, by our optimiser, in which a learned potential only chooses the next point. Each energy is then a single point with a search for lower electronic states, magnetic ones included. The values in HSE06-D3(BJ), rev-vdW-DF2, RPBE and ωB97M-V are such single points on r²SCAN+rVV10's structures, and not those methods' own minima or saddles. RPBE has no dispersion term, so can put a state that dispersion binds, as it does a large adsorbed molecule, far too high.", "search": "Each changed surface was searched with the potential PET-MAD-S 1.6, learned from r²SCAN without spin, with D3(BJ) added, in 432 to 768 relaxations from random starts, short hot dynamics, ligands placed anew and hops of anions. Only forms in which every ligand is whole and bonded to the reacting atom, and no other metal atom has moved by over 1.6 Å, were counted. Those counts include a deeper search, from new starts and with more moves of anions, for the starting surface, the surface with 3 NH₂ on its Zr atom and 3 F fewer, the surface with 4 NH₂ on its Zr atom and 4 F fewer and the surface without its Zr atom and 4 F. The prepared surface stays the start unless DFT puts another form over 0.1 eV lower. A further search began from a form of the state before that DFT had relaxed. The vacancy was also searched without the limit on moves, which found nothing over 0.1 eV below the given form. More starts were then made from these states' forms and their relatives' (with other ligands, or more or fewer, on this slab or a like one), and most were first relaxed and ranked with a second learned potential. Such a start led DFT to the given form of [the starting surface] and [the surface without its Zr atom and 4 F]. This record's counts and times leave out that ranking, and the starts that weren't kept. Molecules' shapes and spins were searched with the learned potential OrbMol-v2. DFT relaxed the lowest one or few of each, and its own lowest is given. A lower form may exist."}, "known_errors": ["This sort missed our check against the temperatures at which chlorosilanes and TiCl₄ begin to etch fluoride powders, which tests only an order. Over 17 cases, the energy of an atom's whole removal from one flat face in r²SCAN+rVV10 put 28 of 38 like pairs (74%) in the measured order, where the mark was 75% and chance gives 50%. Those cases rest on seven slabs, and no other ligand or sort of surface was tested.", "A search with twice the effort and another seed led DFT to a form of one of the changed surfaces over 0.1 eV lower in 11 of 46 repeated cases (by up to 1.33 eV). Those repeats were made without any deeper search. On halides, slabs with 1.5 to 2.1 times the atoms changed 12 cases' energies by 0.076 eV on average (2.1% of their mean size), and by at most 0.22. VASP, on the same structures and where it found the same total moments, changed 26 cases' energies by 0.035 eV on average (1.3% of their mean size), and by at most 0.18. A finer k-mesh changed 24 cases' energies by 0.007 eV on average (0.2% of their mean size), and by at most 0.08.", "With two or more ligands on the atom, one search alone can miss a far lower form. ", "Molecules and crystals passed our check of the changes between like cases, against measured or tabulated enthalpies, which include the vibrations that these energies lack. r²SCAN+rVV10's mean errors, with their shares of the enthalpies' mean size, were 0.17 eV (5%) for 19 sublimations of halides, 0.10 eV (9%) for 13 gaseous dimers and adducts, 0.31 eV (33%) for 9 gas reactions that each exchange two to four F for Cl (half of it from InF₃ alone) and 0.33 eV (35%) for 4 reactions that form gaseous acetylacetonates. In the first two groups its values mostly lie above the enthalpies. On r²SCAN+rVV10's structures the four shares were 4, 8, 50 and 52% in HSE06-D3(BJ); 11, 10, 39 and 46% in rev-vdW-DF2; 43, 42, 41 and 53% in RPBE; 4, 5, 35 and 24% in ωB97M-V.", "Energies are electronic ones, extrapolated to no smearing, with no zero-point, thermal or entropy terms and no spin–orbit coupling. They hold for this slab and coverage, and the slab's size wasn't varied for this case.", "These are differences between minima. No barrier was calculated, nor any decomposition of the ligands, and each gas is the one written molecule, though some would condense or form larger ones."], "doubts": ["Some of these results are doubtful; see the notes after them."], "values": [{"quantity": "energy to take up the last ligand from its acid", "definition": "[the surface with 3 NH₂ on its Zr atom and 3 F fewer] + NH₃ → [the surface with 4 NH₂ on its Zr atom and 4 F fewer] + HF", "eV": {"r²SCAN+rVV10": 1.01, "HSE06-D3(BJ)": 0.85, "rev-vdW-DF2": 0.95, "RPBE": 1.18, "ωB97M-V": 0.94}, "agreement": "The 4 methods with dispersion agree on the sign, and span 0.16 eV, or 16% of r²SCAN+rVV10's value. RPBE, without dispersion, has the same sign as r²SCAN+rVV10."}, {"quantity": "energy for the atom to leave with its ligands", "definition": "[the surface with 4 NH₂ on its Zr atom and 4 F fewer] → [the surface without its Zr atom and 4 F] + Zr(NH₂)₄", "eV": {"r²SCAN+rVV10": 4.57, "HSE06-D3(BJ)": 4.58, "rev-vdW-DF2": 3.82, "RPBE": 1.04, "ωB97M-V": 4.78}, "agreement": "The 4 methods with dispersion agree on the sign, and span 0.96 eV, or 21% of r²SCAN+rVV10's value. RPBE, without dispersion, has the same sign as r²SCAN+rVV10."}, {"quantity": "energy for the atom to leave as its plain halide", "definition": "[the starting surface] → [the surface without its Zr atom and 4 F] + ZrF₄", "eV": {"r²SCAN+rVV10": 2.66, "HSE06-D3(BJ)": 2.46, "rev-vdW-DF2": 2.09, "RPBE": 0.89, "ωB97M-V": 2.71}, "agreement": "The 4 methods with dispersion agree on the sign, and span 0.62 eV, or 23% of r²SCAN+rVV10's value. RPBE, without dispersion, has the same sign as r²SCAN+rVV10."}, {"quantity": "energy of the whole removal from this site", "definition": "[the starting surface] + 4 NH₃ → [the surface without its Zr atom and 4 F] + Zr(NH₂)₄ + 4 HF", "eV": {"r²SCAN+rVV10": 7.95, "HSE06-D3(BJ)": 7.44, "rev-vdW-DF2": 7.22, "RPBE": 6.17, "ωB97M-V": 7.82}, "agreement": "The 4 methods with dispersion agree on the sign, and span 0.73 eV, or 9% of r²SCAN+rVV10's value. RPBE, without dispersion, has the same sign as r²SCAN+rVV10."}], "notes": ["With 3 NH₂, 1 of the surface's own O has changed site. That state's energy includes this, on which the methods can differ much.", "With 3 NH₂, the Zr atom has moved 6.5 Å from its place in the rebuilt surface.", "In the search for the surface with 4 NH₂ on its Zr atom and 4 F fewer, the learned potential met a form 0.15 eV below its own lowest, in which a ligand broke up or bonded to another atom than a metal's, and which DFT didn't calculate. That form was passed over, so the state may be metastable.", "With 4 NH₂, 1 of the surface's own O has changed site. That state's energy includes this, on which the methods can differ much.", "With 4 NH₂, the Zr atom has moved 6.7 Å from its place in the rebuilt surface."], "states": {"about": "All of these are r²SCAN+rVV10's, unless a key names another method. An atom's number is its place in the cell, and a bonded neighbour is any atom within about 1.3 times the sum of the covalent radii. A slab's gap and edges are those of the whole thin slab at its k-points, surface states and underside included, so they aren't the material's own. Where a molecule has no bound empty level, its LUMO is a state of its box. The dipole is the whole cell's, and is positive where its positive end is on top. Numbers differ from state to state. Positions are those of the reacting atom, its ligands and their bonded neighbours, or of the atoms around a vacancy, with the vacuum along +z.", "each": [{"state": "the starting surface", "formula": "Zr₃₆O₄₈F₄₈", "other_starts_relaxed_by_dft_lie_higher_by_eV": [0.19, 0.33, 0.33, 0.37, 0.37, 0.43, 0.43, 0.85], "bonded_neighbours_Å": {"Zr112": "F128 1.89, F131 1.89, F95 1.90, F124 2.22, F130 2.22, F127 2.24"}, "bonds_that_tie_it_to_the_surface_Å": {"Zr112": [2.22, 2.22, 2.24]}, "bader_charges_e": {"Zr112": 2.82}, "gap_eV": {"r²SCAN+rVV10": 4.6, "HSE06-D3(BJ)": 5.74}, "band_edges_from_the_vacuum_eV": {"r²SCAN+rVV10": {"highest_filled": -9.79, "lowest_empty": -5.18}, "HSE06-D3(BJ)": {"highest_filled": -10.65, "lowest_empty": -4.91}}, "dipole_e_Å": -0.2, "positions_Å": "F95 0.27 -3.77 18.82; Zr112 -0.48 -2.16 18.16; F124 -1.20 -0.70 16.65; F127 0.88 -2.41 16.40; F128 -1.99 -1.82 19.26; F130 -1.85 -3.40 16.92; F131 0.73 -0.84 18.77"}, {"state": "the surface with 3 NH₂ on its Zr atom and 3 F fewer", "formula": "Zr₃₆N₃H₆O₄₈F₄₅", "other_starts_relaxed_by_dft_lie_higher_by_eV": [0.04, 0.15, 0.49, 0.66, 1.29, 1.29, 1.52], "bonded_neighbours_Å": {"Zr111": "F100 1.89, F94 2.04, N133 2.19, N130 2.21, N136 2.28, O108 2.34"}, "bonds_that_tie_it_to_the_surface_Å": {"Zr111": [2.04, 2.34]}, "ligands'_bonds_to_metal_atoms_Å": ["NH₂: N130–Zr111 2.21, N130–Zr113 2.28", "NH₂: N133–Zr103 2.36, N133–Zr111 2.19", "NH₂: N136–Zr106 2.25, N136–Zr111 2.28"], "rise_from_its_starting_place_Å": -0.79, "bader_charges_e": {"Zr111": 2.68, "N130": -1.36, "N133": -1.37, "N136": -1.34, "sum over the ligands": -1.68}, "gap_eV": {"r²SCAN+rVV10": 4.4, "HSE06-D3(BJ)": 5.47}, "dipole_e_Å": 0.72}, {"state": "the surface with 4 NH₂ on its Zr atom and 4 F fewer", "formula": "Zr₃₆N₄H₈O₄₈F₄₄", "other_starts_relaxed_by_dft_lie_higher_by_eV": [0.04, 0.04, 0.37, 1.6, 1.61, 2.02, 2.19], "bonded_neighbours_Å": {"Zr110": "F99 1.90, N135 2.18, N132 2.18, N129 2.22, N138 2.32, O107 2.35"}, "bonds_that_tie_it_to_the_surface_Å": {"Zr110": [2.35]}, "ligands'_bonds_to_metal_atoms_Å": ["NH₂: N129–Zr110 2.22, N129–Zr112 2.28", "NH₂: N132–Zr105 2.41, N132–Zr110 2.18", "NH₂: N135–Zr102 2.34, N135–Zr110 2.18", "NH₂: N138–Zr105 2.25, N138–Zr110 2.32"], "rise_from_its_starting_place_Å": -0.73, "bader_charges_e": {"Zr110": 2.63, "N129": -1.37, "N132": -1.34, "N135": -1.37, "N138": -1.32, "sum over the ligands": -2.24}, "gap_eV": {"r²SCAN+rVV10": 4.35, "HSE06-D3(BJ)": 5.41}, "band_edges_from_the_vacuum_eV": {"r²SCAN+rVV10": {"highest_filled": -8.12, "lowest_empty": -3.77}, "HSE06-D3(BJ)": {"highest_filled": -8.89, "lowest_empty": -3.48}}, "dipole_e_Å": 0.82, "positions_Å": "F99 -5.55 1.78 19.30; Zr102 -7.40 3.44 14.67; Zr105 -4.31 2.07 14.65; O107 -6.22 1.52 15.12; Zr110 -5.87 1.74 17.43; Zr112 -7.66 -0.21 15.02; N129 -7.43 0.17 17.26; H130 -8.35 0.39 17.63; H131 -7.15 -0.70 17.72; N132 -4.08 0.76 16.65; H133 -3.22 0.96 17.16; H134 -4.19 -0.25 16.67; N135 -7.10 3.49 16.99; H136 -8.04 3.47 17.39; H137 -6.75 4.42 17.23; N138 -4.30 3.23 16.58; H139 -4.55 4.21 16.65; H140 -3.43 3.13 17.10"}, {"state": "NH₃", "formula": "NH₃", "bonded_neighbours_Å": {"H1": "N2 1.01"}, "bader_charges_e": {"H1": 0.35, "N2": -1.05}}, {"state": "HF", "formula": "HF", "bonded_neighbours_Å": {"H1": "F2 0.92"}, "bader_charges_e": {"H1": 0.72, "F2": -0.72}}, {"state": "the surface without its Zr atom and 4 F", "formula": "Zr₃₅O₄₈F₄₄", "other_starts_relaxed_by_dft_lie_higher_by_eV": [0.06, 0.09, 0.1, 0.12, 0.15, 1.17, 1.21, 1.3, 1.33, 1.37], "bonded_neighbours_Å": {"F123": "Zr105 1.89", "F126": "Zr111 1.89", "F121": "Zr102 1.89", "Zr105": "F123 1.89, F99 2.23, O92 2.12, O109 2.15, O89 2.19, O86 2.23, O79 2.25", "F124": "Zr106 1.90", "Zr112": "F127 1.88, F117 2.12, F100 2.24, F114 2.41, O85 2.06, O109 2.15, O89 2.16", "Zr106": "F124 1.90, F119 2.19, O88 2.11, O108 2.13, O85 2.16, O91 2.25, O80 2.30"}, "gap_eV": {"r²SCAN+rVV10": 4.55, "HSE06-D3(BJ)": 5.69}, "dipole_e_Å": 0.01, "positions_Å": "Zr105 8.45 9.46 14.56; Zr106 14.61 13.20 14.60; Zr112 11.37 10.92 15.24; F121 5.50 10.90 16.69; F123 8.24 9.57 16.44; F124 14.81 12.93 16.47; F126 4.81 7.33 17.01"}, {"state": "Zr(NH₂)₄", "formula": "ZrN₄H₈", "bonded_neighbours_Å": {"Zr1": "N2 2.05, N11 2.05, N8 2.05, N5 2.05"}, "bader_charges_e": {"Zr1": 2.47, "N2": -1.35, "N5": -1.35, "N8": -1.35, "N11": -1.35}, "homo_lumo_gap_eV": {"r²SCAN+rVV10": 5.01, "HSE06-D3(BJ)": 5.66}, "positions_Å": "Zr1 8.96 8.49 8.12; N2 9.77 8.70 9.99; H3 10.76 8.62 10.19; H4 9.28 8.81 10.87; N5 9.87 6.90 7.19; H6 10.14 6.05 7.67; H7 10.20 6.83 6.24; N8 9.25 10.21 7.04; H9 8.74 10.43 6.19; H10 9.83 11.00 7.26; N11 6.94 8.15 8.28; H12 6.45 7.28 8.16; H13 6.26 8.89 8.38"}, {"state": "ZrF₄", "formula": "ZrF₄", "bonded_neighbours_Å": {"Zr1": "F5 1.90, F3 1.90, F2 1.90, F4 1.90"}, "bader_charges_e": {"Zr1": 2.75, "F5": -0.69}}]}, "notes_on_the_results": {"doubts": ["In the surface with 3 NH₂ on its Zr atom and 3 F fewer, 4 atoms that lay over 6 Å from the site have moved by over 0.9 Å, so its energy includes a wider rearrangement, and may depend on the cell.", "In the surface with 4 NH₂ on its Zr atom and 4 F fewer, 4 atoms that lay over 6 Å from the site have moved by over 0.9 Å, so its energy includes a wider rearrangement, and may depend on the cell."]}, "run_times": ["r²SCAN+rVV10 relaxation in our DFT code, with the learned potential PET-MAD choosing the steps, 66 runs (127 to 140 atoms): 41 to 379 s each on 16 vCPUs (AMD EPYC, AMD EPYC 9755, Intel Xeon).", "r²SCAN+rVV10 single point in our DFT code, with a search for lower electronic states, 66 runs (127 to 140 atoms): 79 to 429 s each on 16 vCPUs (AMD EPYC, AMD EPYC 9755, Intel Xeon, Intel Xeon 6975P-C).", "search for low forms with the learned potential PET-MAD and D3(BJ), 18 runs (127 to 140 atoms): 935 to 5,855 s each on 16 vCPUs (AMD EPYC, Intel Xeon).", "search for low forms with the learned potential PET-MAD and D3(BJ), 2 runs (132 atoms): 2,909 to 4,368 s each on 32 vCPUs (AMD EPYC, Intel Xeon).", "rev-vdW-DF2 single point in our DFT code, with a search for lower electronic states, 5 runs (127 to 140 atoms): 61 to 159 s each on 16 vCPUs (AMD EPYC, AMD EPYC 9755, Intel Xeon 6975P-C).", "RPBE single point in our DFT code, with a search for lower electronic states, 5 runs (127 to 140 atoms): 44 to 87 s each on 16 vCPUs (AMD EPYC, AMD EPYC 9755, Intel Xeon 6975P-C).", "HSE06-D3(BJ) single point in our DFT code, with a search for lower electronic states, 5 runs (127 to 140 atoms): 18 to 25 s each on one H100.", "ωB97M-V single point in our DFT code, with a search for lower electronic states, 5 runs (127 to 140 atoms): 46 to 67 s each on one H100.", "search for a molecule's low forms with the learned potential OrbMol-v2, 4 runs (2 to 13 atoms): 13 to 31 s each on 8 vCPUs (AMD EPYC, Intel Xeon).", "r²SCAN+rVV10 relaxation of a molecule in our DFT code, with the learned potential OrbMol-v2 choosing the steps, 4 runs (2 to 13 atoms): 12 to 31 s each on 16 vCPUs (AMD EPYC, Intel Xeon).", "r²SCAN+rVV10 single point of a molecule in our DFT code, with a search for lower electronic states, 4 runs (2 to 13 atoms): 32 to 149 s each on 8 vCPUs (AMD EPYC, Intel Xeon).", "rev-vdW-DF2 single point of a molecule in our DFT code, with a search for lower electronic states, 4 runs (2 to 13 atoms): 18 to 78 s each on 8 vCPUs (AMD EPYC, Intel Xeon).", "RPBE single point of a molecule in our DFT code, with a search for lower electronic states, 4 runs (2 to 13 atoms): 9 to 40 s each on 8 vCPUs (AMD EPYC, Intel Xeon).", "HSE06-D3(BJ) single point of a molecule in our DFT code, with a search for lower electronic states, 2 runs (2 to 4 atoms): 19 to 54 s each on 8 vCPUs (AMD EPYC, Intel Xeon).", "ωB97M-V single point of a molecule in our DFT code, with a search for lower electronic states, 2 runs (2 to 4 atoms): 66 to 191 s each on 8 vCPUs (AMD EPYC, Intel Xeon).", "HSE06-D3(BJ) single point of a molecule in our DFT code, with a search for lower electronic states (13 atoms): 55 s on 16 vCPUs (Intel Xeon).", "ωB97M-V single point of a molecule in our DFT code, with a search for lower electronic states (13 atoms): 206 s on 16 vCPUs (Intel Xeon).", "HSE06-D3(BJ) single point of a molecule in our DFT code, with a search for lower electronic states (5 atoms): 12 s on one H200.", "ωB97M-V single point of a molecule in our DFT code, with a search for lower electronic states (5 atoms): 14 s on one H200."]}